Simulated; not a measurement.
{"formula": "In2HfI4Br2", "space_group": "C2/m", "property": "effective masses", "method": {"name": "r²SCAN+rVV10 without spin–orbit coupling or phonons, as the bare bands' conductivity masses, averaged over each edge's carriers at 300 K", "program": "The DFT code and BoltzTraP2 26.3.1", "known_error": "In our tests against HSE06 with spin–orbit coupling, r²SCAN's mean masses were 8% off for the electrons of 12 semiconductors and 13% off for the holes of nine, which were mostly too light."}, "notes": ["A carrier's mass is the harmonic mean over directions.", "The distance to the next band is the least at one k-point, among the states within 0.1 eV of the edge.", "Spin–orbit coupling on its heavy atoms can change the masses markedly.", "Coordinates of k are in the reciprocal axes of the conventional cell.", "The remaining notes are on the crystal's structure and ground state.", "The gap of a halide in r²SCAN+rVV10 is typically 25 to 35% too narrow, by our tests."], "structure": {"cell": {"a": 12.983, "b": 7.965, "c": 7.997, "beta": 127.76}, "sites": [["In", "4i", 0.2435, 0, 0.7495], ["Hf", "2a", 0, 0, 0], ["I", "8j", 0.0438, 0.2509, 0.7959], ["Br", "4i", 0.2441, 0, 0.3166]], "relaxed_in": "r²SCAN+rVV10", "starting_structure": "a calculated one from the Alexandria database"}, "values": {"electron_mass_mₑ": 1.1, "electron_masses_by_direction_mₑ": {"along b": 0.61, "at 6° from [10−1]": 1.1, "at 25° from the normal to the ab plane": 7.6}, "electron_density_of_states_mass_mₑ": 1.8, "effective_density_of_conduction_states_at_300_K_per_cm3": 5.9e+19, "conduction_bottom_at": "Γ", "distance_to_the_next_conduction_band_eV": 0.32, "hole_mass_mₑ": 0.83, "hole_masses_by_direction_mₑ": {"at 3° from c": 0.51, "along b": 1.1, "at 3° from the normal to the bc plane": 1.4}, "hole_density_of_states_mass_mₑ": 1.4, "effective_density_of_valence_states_at_300_K_per_cm3": 4.1e+19, "valence_top_at": "near k = (0, 0.76, 0)", "distance_to_the_next_valence_band_eV": 0.24}, "ground_state": {"method": "r²SCAN+rVV10", "program": "dft", "energy_above_hull_meV_per_atom": 16, "magnetic_order": "none"}, "run_times": {"this_property": ["r²SCAN+rVV10 single point with band energies, 6 runs (9 atoms, 3×3×3 k-mesh): from 10 s (bands at 92 k-points) to 21 s (bands at 320 k-points) on 16 vCPUs (Intel Xeon), summing to 95 s.", "r²SCAN+rVV10 single point with band energies (9 atoms, 3×3×3 k-mesh, bands at 1 k-point): 10 s on 4 vCPUs (Intel Xeon).", "BoltzTraP2, band interpolation and Boltzmann transport (9 atoms, 6 bands, 671 irreducible k-points): 30 s on 4 vCPUs (Intel Xeon).", "Together these used 28 vCPU-minutes."]}}